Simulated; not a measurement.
{"formula": "RhIrIn4", "space_group": "P4/mmm", "property": "relaxed structure and formation energy", "method": {"name": "r²SCAN", "program": "dft", "known_error": "On alloys and other crystals with few anions or none in our tests, it missed measured formation enthalpies by 0.05 eV per atom and volumes by 1.5% on average. Its competing phases and elements may have used any of our builds. Put on one zero, their energies agreed within 0.13 meV per atom in nine of ten, but about one magnetic run in fifty ended in another state."}, "notes": ["A learned potential took the relaxation's first steps, and DFT finished it. No distortion of lower symmetry was looked for, except any that an order of spins or orbitals brings, so the crystal may be unstable against one.", "The values with spin–orbit coupling rest on a further run, with no atom moved. All the others leave it out.", "The hull is built from a list of measured and predicted phases of these elements, in the same method. Most of those were relaxed by a learned potential and then loosely by DFT, which in a few left the potential's cell as it was.", "In our tests the cohesive energies of 22 transition metals missed by 0.4 eV per atom on average, and a compound carries its elements' errors in proportion.", "The states at the Fermi level are averaged over about 0.1 eV.", "The formation energy is relative to fcc Rh, fcc Ir and tetragonal In.", "Our list of phases has no other structure of this formula, so none was compared."], "structure": {"cell": {"a": 4.612, "c": 6.001}, "sites": [["Rh", "1a", 0, 0, 0], ["Ir", "1b", 0, 0, 0.5], ["In", "4i", 0, 0.5, 0.2492]], "relaxed_in": "r²SCAN", "before_relaxation": {"source": "a calculated one from the Alexandria database", "space_group": "P4/mmm", "cell": {"a": 4.654, "c": 6.054}, "sites": [["Rh", "1a", 0, 0, 0], ["Ir", "1b", 0, 0, 0.5], ["In", "4i", 0, 0.5, 0.2494]]}}, "values": {"formation_energy_eV_per_atom": -0.329, "energy_above_hull_meV_per_atom": 33, "cohesive_energy_eV_per_atom": 4.02, "band_gap_eV": 0.0, "states_at_fermi_level_per_eV_per_atom": 0.44, "unenhanced_sommerfeld_coefficient_mJ_per_K2_per_mol_of_atoms": 1.04, "density_g_per_cm3": 9.82, "volume_Å3_per_atom": 21.27, "magnetic_order": "none", "formation_energy_with_spin_orbit_eV_per_atom": -0.325, "band_gap_with_spin_orbit_eV": 0.0, "states_at_fermi_level_with_spin_orbit_per_eV_per_atom": 0.45, "dimensions_of_bonding": 3, "is_polar": false, "nearest_neighbours_Å": {"Ir–In": 2.75, "Rh–In": 2.75}, "neighbours": {"Rh": "8 In at 2.75 Å and 2 Ir at 3.00 Å", "Ir": "8 In at 2.75 Å and 2 Rh at 3.00 Å", "In": "2 Rh at 2.75 Å, 2 Ir at 2.75 Å and 6 In (1 at 2.99, 1 at 3.01 and 4 at 3.26 Å)"}, "lowest_mixture_of_other_formulas": [{"formula": "IrIn2", "space_group": "Fm-3m", "share_of_atoms": 0.5, "formation_energy_eV_per_atom": -0.282, "structure_is_from": "Alexandria"}, {"formula": "RhIn3", "space_group": "P4_2/mnm", "share_of_atoms": 0.296, "formation_energy_eV_per_atom": -0.392, "structure_is_from": "the Materials Project"}, {"formula": "Rh5In6", "space_group": "P-3m1", "share_of_atoms": 0.204, "formation_energy_eV_per_atom": -0.512, "structure_is_from": "our own calculations"}], "energy_above_that_mixture_meV_per_atom": 33}, "notes_on_the_results": {"notes": ["No lower state came from starting with parallel or opposed spins."]}, "run_times": {"relaxation_and_ground_state": ["The learned potential PET-MAD, first guess at the structure, which DFT may not use (6 atoms): 10 s on 4 vCPUs (AMD EPYC).", "r²SCAN single point, 10 runs: from 8 s (6 atoms, 256 k-points, light settings) to 25 s (12 atoms, 128 k-points, spin-polarised, light settings) on 4 vCPUs (AMD EPYC), summing to 2.4 min.", "r²SCAN relaxation (6 atoms, 288 k-points, 5 steps): 18 s on 4 vCPUs (AMD EPYC).", "r²SCAN single point with band energies (6 atoms, 360 k-points, bands at 174 k-points): 13 s on 4 vCPUs (AMD EPYC).", "r²SCAN single point with density of states (6 atoms, 245 k-points, 1,960-point k-mesh for the density of states): 11 s on 4 vCPUs (AMD EPYC).", "r²SCAN+SOC single point with density of states (6 atoms, 245 k-points, 1,960-point k-mesh for the density of states): 17 s on 16 vCPUs (AMD EPYC).", "Together these used 18 vCPU-minutes."]}}